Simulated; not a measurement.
{"formula": "Tl4CdI6", "space_group": "P4/mnc", "property": "electronic permittivity and Born charges", "method": {"name": "HSE06 perturbation theory, with the ions held, on the structure from r²SCAN+rVV10", "program": "dft", "known_error": "In our tests of HSE06 on 19 crystals without moments, the electronic permittivity was typically 2% from the measured one, and at worst 35% too low."}, "notes": ["Those differ slightly, which adds to the error of any difference between the runs, and can by itself fail a check.", "The indices and the reflectance, at normal incidence, hold well below the gap and above the vibrations, and the polarisability is by Clausius and Mossotti's relation. A single permittivity is a mean over directions, and the single index and the reflectance follow from the mean electronic permittivity. The principal indices are listed lowest first, and the birefringence is their spread.", "Tensors have x along a and y in the plane of a and b, and a Born tensor is that of the atom at its site's listed position, with a row for each direction of the field. An element's sites are numbered in the structure's order.", "The structure's stability wasn't tested in HSE06.", "The values leave out spin–orbit coupling.", "The remaining notes are on the crystal's structure and ground state.", "Without spin–orbit coupling, the gap in r²SCAN+rVV10 of a halide of Tl or Pb is typically about 10% too narrow.", "With spin–orbit coupling a gap in r²SCAN+rVV10 is usually too narrow, so it needn't be nearer the real one than the gap without."], "caution": "The crystal's structure or ground state is in some doubt; see the notes after the results.", "values": {"electronic_permittivity": 5.96, "refractive_index": 2.44, "principal_refractive_indices": [2.439, 2.439, 2.444], "birefringence": 0.005, "reflectance_below_the_gap": 0.175, "electronic_polarisability_Å3_per_formula_unit": 59.8, "electronic_permittivity_tensor": [[5.95, 0, 0], [0, 5.95, 0], [0, 0, 5.97]], "born_charges_e": [{"site": "Tl", "mean": 2.15, "tensor": [[2.16, -0.23, 0.24], [-0.23, 2.16, -0.24], [0.31, -0.31, 2.14]]}, {"site": "Cd", "mean": 2.64, "tensor": [[2.69, -0.04, 0], [0.04, 2.69, 0], [0, 0, 2.54]]}, {"site": "I1", "mean": -1.71, "tensor": [[-1.93, 0.08, 0], [-0.08, -1.93, 0], [0, 0, -1.28]]}, {"site": "I2", "mean": -1.96, "tensor": [[-1.83, 0.19, 0], [0.1, -1.91, 0], [0, 0, -2.13]]}]}, "structure": {"cell": {"a": 9.102, "c": 9.706}, "sites": [["Tl", "8g", 0.1457, 0.6457, 0.25], ["Cd", "2a", 0, 0, 0], ["I", "4e", 0, 0, 0.2933], ["I", "8h", 0.1417, 0.3122, 0]], "relaxed_in": "r²SCAN+rVV10", "starting_structure": "a measured one from the Crystallography Open Database"}, "ground_state": {"method": "r²SCAN+rVV10", "program": "dft", "energy_above_hull_meV_per_atom": 0, "magnetic_order": "none"}, "notes_on_the_results": {"notes": ["The field's first k-mesh was too coarse, so HSE06's response is from a finer one.", "The remaining notes are on the crystal's structure and ground state.", "The ground state's band edges weren't searched for again with spin–orbit coupling, so its gap with that may be too wide."]}, "run_times": {"this_property": ["HSE06 single point (22 atoms, 8 k-points): 35 s on 16 vCPUs (AMD EPYC).", "HSE06 DFPT permittivity and Born charges with their ground state (22 atoms, 8 k-points): 20 min on 32 vCPUs (AMD EPYC).", "r²SCAN DFPT permittivity and Born charges with their ground state (22 atoms, 8 k-points): 2.2 min on 16 vCPUs (AMD EPYC).", "r²SCAN DFPT permittivity and Born charges with their ground state (22 atoms, 3×3×3 k-mesh, further k-points of its own for the field's response): 59 s on 16 vCPUs (AMD EPYC).", "HSE06 DFPT permittivity and Born charges with their ground state (22 atoms, 3×3×3 k-mesh, further k-points of its own for the field's response): 3.0 min on 32 vCPUs (AMD EPYC).", "Together these used 13 vCPU-hours."]}}